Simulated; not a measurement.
{"formula": "La2Pd4GaSb3", "space_group": "P-4m2", "property": "band gap", "method": {"name": "HSE06, without phonons or spin–orbit coupling, but for the values that name the coupling", "program": "dft", "known_error": "In our tests HSE06 closed several narrow gaps, of up to 0.3 eV, and an optical one of 0.75 eV. A zero can also be false where the real crystal has a lower symmetry."}, "structure": {"cell": {"a": 4.536, "c": 10.675}, "sites": [["La", "2g", 0, 0.5, 0.2488], ["Pd", "1a", 0, 0, 0], ["Pd", "1b", 0.5, 0.5, 0], ["Pd", "2g", 0, 0.5, 0.6212], ["Ga", "1c", 0.5, 0.5, 0.5], ["Sb", "1d", 0, 0, 0.5], ["Sb", "2g", 0, 0.5, 0.8657]], "relaxed_in": "r²SCAN", "starting_structure": "a calculated one from the Alexandria database"}, "values": {"band_gap_eV": 0.0, "band_gap_with_spin_orbit_eV": 0.0}, "ground_state": {"method": "r²SCAN", "program": "dft", "energy_above_hull_meV_per_atom": 15, "band_gap_eV": 0.0, "band_gap_with_spin_orbit_eV": 0.0, "magnetic_order": "none"}, "notes_on_the_results": {"notes": ["When HSE06 is made self-consistent with spin–orbit coupling, there is still no gap."]}, "run_times": {"this_property": ["HSE06 single point with band energies (10 atoms, 72 k-points, bands at 7 k-points): 41 s on 16 vCPUs (AMD EPYC).", "r²SCAN+SOC single point with band energies (10 atoms, 150 k-points, with a search for the band edges over many further k-points): 54 s on 16 vCPUs (AMD EPYC).", "HSE06+SOC single point with band energies (10 atoms, 72 k-points, bands at 1 k-point): 2.4 min on 32 vCPUs (AMD EPYC).", "Together these used 1.7 vCPU-hours."]}}